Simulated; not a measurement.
{"formula": "BaIn2Se2S2", "space_group": "Cccm", "property": "lattice thermal conductivity", "of": {"temperature_K": 300}, "method": {"name": "the phonons' Boltzmann equation with three-phonon, four-phonon and isotope scattering, and wave-like tunnelling between branches, on forces from r²SCAN+rVV10", "program": "The DFT code, phono3py 4.13 and FourPhonon 1.3, with our own scripts for the force constants", "known_error": "In our test of r²SCAN near 300 K on 44 crystals that are bonded in three dimensions, it lay typically 13% above single crystals' measured values and 50% above polycrystals', and one in ten was off by a factor of 2."}, "notes": ["Se and S are ordered here on sites with like surroundings, over which a real sample may mix them at random. The conductivity is the ordered model's. Scattering by disorder is left out, so the disordered alloy's may be several times lower, above all where it mixes unlike masses.", "The conductivity is a mean over directions, for the perfect lattice as it is at 0 K, whether or not that survives to this temperature.", "The force constants were fitted to the forces in 100 randomly displaced supercells, with Born charges found by perturbation theory with r²SCAN.", "The strongest bonds set the cubic forces' share, which says little of a loosely held atom.", "The carriers' medians are weighted by the heat that each mode carries, and that of the free path needn't be the product of the other two. These medians follow whichever modes still carry the heat, so more scattering can raise them.", "Branches are counted from the lowest at each wavevector.", "The phonons' mesh has 450 wavevectors, and a listed mode's share of the heat is that of all its equivalent wavevectors together. The modes nearest Γ also stand for the longer waves that the mesh misses, so their shares, and those of the lowest frequencies, depend on the mesh.", "Tunnelling between branches is in the conductivity, and is left out of the shares of the heat and of the medians.", "Wavevectors q are in the reciprocal axes of the conventional cell.", "The remaining notes are on the crystal's structure and ground state.", "The gap in r²SCAN+rVV10 is typically 20 to 30% too narrow, by our tests."], "values": {"conductivity_W_per_m_K": 2.6, "conductivity_by_axis_W_per_m_K": {"a": 3.6, "b": 2.1, "c": 2.1}, "isotopically_pure_conductivity_W_per_m_K": 2.6, "conductivity_in_100_nm_grains_W_per_m_K": 1.7, "conductivity_by_axis_within_one_100_nm_grain_W_per_m_K": {"a": 2.3, "b": 1.4, "c": 1.3}, "frequency_below_which_heat_is_carried_in_100_nm_grains_cm-1": {"50%": 39, "90%": 112}, "percent_of_heat_by_the_lowest_three_branches_in_100_nm_grains": 55, "lattice_thermal_diffusivity_mm2_per_s": 2.0, "isochoric_heat_capacity_MJ_per_m3_K": 1.32, "heat_carriers": {"median_free_path_nm": 48, "median_speed_km_per_s": 1.7, "median_lifetime_ps": 26, "percent_of_heat_capacity_that_carries_half_the_heat": 0.98}, "frequency_below_which_heat_is_carried_cm-1": {"50%": 30, "90%": 83}, "percent_of_heat_by_frequency_cm-1": {"0 to 20": 21, "20 to 40": 46, "40 to 60": 15, "60 to 80": 7, "80 to 100": 3, "100 to 120": 2, "120 to 140": 2, "over 140": 3}, "percent_of_heat_by_branch": {"1": 23, "2": 23, "3": 23, "4": 4, "5": 4, "6": 2, "7 to 42": 21}, "modes_that_carry_the_most_heat": [{"branch": 3, "at": "q = (1/9, 0, 0)", "equivalent_wavevectors": 2, "frequency_cm-1": 24, "speed_km_per_s": 4.2, "lifetime_ps": 83, "percent_of_heat": 4.4}, {"branch": 3, "at": "q = (1/9, 0, 1/5)", "equivalent_wavevectors": 4, "frequency_cm-1": 29, "speed_km_per_s": 3.4, "lifetime_ps": 52, "percent_of_heat": 3.4}, {"branch": 3, "at": "q = (1/9, 1/5, 0)", "equivalent_wavevectors": 4, "frequency_cm-1": 29, "speed_km_per_s": 3.6, "lifetime_ps": 36, "percent_of_heat": 2.7}, {"branch": 2, "at": "q = (1/9, 1/5, 1/5)", "equivalent_wavevectors": 8, "frequency_cm-1": 22, "speed_km_per_s": 2.1, "lifetime_ps": 58, "percent_of_heat": 2.5}, {"branch": 3, "at": "q = (1/9, 1/5, 1/5)", "equivalent_wavevectors": 8, "frequency_cm-1": 33, "speed_km_per_s": 3.0, "lifetime_ps": 26, "percent_of_heat": 2.4}, {"branch": 1, "at": "q = (1/9, 0, 0)", "equivalent_wavevectors": 2, "frequency_cm-1": 10, "speed_km_per_s": 1.8, "lifetime_ps": 230, "percent_of_heat": 2.2}, {"branch": 3, "at": "q = (0, 0, 1/5)", "equivalent_wavevectors": 2, "frequency_cm-1": 19, "speed_km_per_s": 3.1, "lifetime_ps": 64, "percent_of_heat": 2.1}, {"branch": 1, "at": "q = (0, 0, 1/5)", "equivalent_wavevectors": 2, "frequency_cm-1": 11, "speed_km_per_s": 1.8, "lifetime_ps": 200, "percent_of_heat": 2.1}], "heat_capacity_weighted_anharmonic_linewidth_percent_of_frequency": 2.3, "cubic_forces_at_classical_thermal_displacements_percent_of_harmonic": 20, "four_phonon_percent_of_heat_carrying_phonons_scattering": 9, "tunnelling_percent_of_conductivity": 4}, "structure": {"cell": {"a": 6.68, "b": 11.146, "c": 11.118}, "sites": [["Ba", "4a", 0, 0, 0.25], ["In", "8l", 0.0035, 0.2711, 0], ["Se", "8k", 0.25, 0.25, 0.3236], ["S", "8l", 0.2212, 0.0834, 0]], "relaxed_in": "r²SCAN+rVV10", "starting_structure": "a calculated one, made by putting other elements into a structure from the Materials Project or the Crystallography Open Database and relaxing it with the learned potential PET-OMat"}, "ground_state": {"method": "r²SCAN+rVV10", "program": "dft", "energy_above_hull_meV_per_atom": 13, "magnetic_order": "none"}, "notes_on_the_results": {"notes": ["The conductivity would be 10% higher without four-phonon scattering, and unchanged in the relaxation-time approximation.", "Our own correction for the longest sound waves, which phono3py's mesh samples poorly, gives 14% of the conductivity.", "The grains' walls are taken to scatter every phonon. The conductivity in grains includes 0.10 W/(m K) of tunnelling, which was calculated again with the walls' scattering added to the modes' widths. The values by axis within one grain include tunnelling.", "Tunnelling isn't calculated again for the mean values without four-phonon scattering and with one isotope of each element, but is held at 0.09 W/(m K).", "By the fitted force constants, the lowest optical mode at Γ is 41 cm⁻¹, with 65% of its kinetic energy on Ba and 26% on Se; and the lowest mode of the waves that double the cell, at q = (0, 0, 1/2), is 26 cm⁻¹, moving the atoms mostly along a, with 38% of its kinetic energy on In, 28% on Ba and 24% on Se. Under 40 cm⁻¹ the fit can be off by tens of cm⁻¹, and can hide a weak instability. A mode can be low because its atoms are heavy, so these shares needn't show which atom is held most loosely.", "A separate calculation of its harmonic spectrum, by frozen waves, found no imaginary mode at its own wavevectors."]}, "run_times": {"this_property": ["Drawing of randomly displaced supercells: 2 s on 4 vCPUs (Intel Xeon).", "r²SCAN+rVV10 single point, 104 runs: from 7 s (42 atoms, 6 k-points) to 36 s (70 atoms, 6 k-points) on 16 vCPUs, summing to 30 min.", "r²SCAN DFPT permittivity and Born charges with their ground state (14 atoms, 48 k-points, further k-points of its own for the field's response): 40 s on 16 vCPUs (AMD EPYC).", "phono3py and FourPhonon, phonon Boltzmann transport with three-phonon scattering and randomly sampled four-phonon processes, after a fit of force constants to given forces (14 atoms, 450 three-phonon q-points): 4.3 min on 16 vCPUs (AMD EPYC).", "Together these used 9.3 vCPU-hours."]}}